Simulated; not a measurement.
{"fragment": "B2", "formula": "B2", "face": "θ-CuAl₂(001)", "about": "Part of a survey of atoms and small clusters of C, B, Si and P, some with N or O, which a precursor or co-reactant might leave in the thermal atomic layer deposition of CuAl2 on itself. The slab was cut from the crystal at rev-vdW-DF2's lattice (a = 6.044, c = 4.870 Å), and is 7.1 Å thick, with its lowest 55% of atoms held and Al outermost. In rev-vdW-DF2 it had the lowest surface energy of 29 endings of 9 low-index faces that aren't polar, each in its smallest cell, at chemical potentials midway between those of the film's equilibria with its two neighbouring solids. In rev-vdW-DF2's tests of this slab with Cl, CO and an adatom, a finer k-mesh than the energies' moved an energy of adsorption by up to 0.07 eV (5.8%), a wider cell (where the site was the same) by 0.02 eV (1.8%), and more held layers by 0.10 eV (8.0%), where the percentages are of those energies' mean size. The film is taken to be this form of the crystal, though it may grow in another, or be amorphous.", "method": "Plane-wave PAW DFT. rev-vdW-DF2 made the structures and vibrations, from starts that learned potentials proposed, and r²SCAN+rVV10, optB88-vdW and RPBE are single points on those structures. optB88-vdW is close kin to rev-vdW-DF2, so their agreement shows little, and RPBE has no dispersion, so it binds large fragments too weakly. A star marks what is adsorbed. Each fragment is alone in its cell on a clean face, where a film that grows is crowded and rough. Energies are electronic, with no zero-point energy unless they say so. The slab is Al64Cu24, with its lowest 48 atoms held, in a cell of 1.46 nm² by 22.5 Å, with a dipole correction. Its k-mesh is 3×3 for structures and 3×3 for energies, which are extrapolated from a Gaussian smearing of 0.2 eV. Each energy had a search for lower electronic states. rev-vdW-DF2's also tested for a magnet, and the other methods have spin only where it found one. Free molecules and solids were relaxed in rev-vdW-DF2 too, in cells and meshes of their own, and each method has one cutoff for them and the slab. Atoms count as bonded within 1.22 times the sum of their covalent radii plus 0.1 Å, and hollows of different stacking aren't told apart. Wavenumbers are with the slab held still, so by the reduced mass the stretch of a bond to one of its atoms is too low, by up to about half where that atom is much the lighter.", "search": "The learned potential PET-MAD relaxed 40 starts, which were made by docking it at random sites. It then tried 16 changes to the lowest. Another learned potential relaxed 48 more starts. DFT relaxed 2 of the proposed structures.", "known_errors": ["Against 9 binding energies of H, O and small molecules on Ru, Rh and Ir, derived from measurements, the mean absolute error was 0.33 eV (29% of the mean size) in rev-vdW-DF2, 0.49 (43%) in r²SCAN+rVV10, 0.33 (29%) in optB88-vdW and 0.29 (25%) in RPBE. In rev-vdW-DF2, all of them were too strong. RPBE's error is mostly that of NH₃ and two alkanes, which it binds too weakly or not at all. In rev-vdW-DF2, 7 differences between them of over 0.2 eV (0.61 on average) were 25% off, and 100% had the right sign. So rev-vdW-DF2 missed our pass mark (0.2 eV and 25%, with differences under 50% off and 85% right in sign). Trends between faces are barely tested. No measured case had a halogen, a precursor or a large ligand, or was on Mo or a compound.", "No measured case had B, Si, P, a bare cluster or a C–C scission, and the error in an energy of formation grows with each atom.", "A random 75 early fragments were searched again, about three times as hard and from another seed. In rev-vdW-DF2 that found a state over 0.1 eV lower (3% of a mean formation energy) in 6 of them, by at most 0.8 eV. The larger ones among them had had about 50 to 65 starts on PET-MAD, where later ones have 112."], "formation_energy_eV": {"reaction": "2 BH3(g) → B2* + 3 H2(g)", "rev-vdW-DF2": -0.89, "r²SCAN+rVV10": -0.82, "optB88-vdW": -0.83, "RPBE": -0.69, "range": "0.20 eV, 25% of their mean size (0.07 eV without RPBE)", "signs": "agree"}, "formation_energy_per_atom_eV": {"rev-vdW-DF2": -0.44, "r²SCAN+rVV10": -0.41, "optB88-vdW": -0.41, "RPBE": -0.35}, "in_rev-vdW-DF2": {"bonded": "B to 3 Al (×2)", "bonds_to_the_slab_Å": {"B1–Al(s)": [2.11, 2.22, 2.22], "B2–Al(s)": [2.11, 2.22, 2.22]}, "own_bonds_Å": {"B1–B2": 1.54}, "bader_charge_e": -2.77, "bader_charges_e": {"B1": -1.38, "B2": -1.39}, "work_function_eV": {"clean": 4.06, "with_it": 4.4}, "largest_move_of_a_slab_atom_Å": 0.59, "wavenumbers_cm-1": "360 382 393 409 473 1185", "poses_and_their_eV_above_it_on_the_structures_mesh": [["B to 3 Al (×2)", 0.0], ["B to 3 Al; B to 4 Al and 1 Cu", 0.26]], "structure_Å": "B1 0.00 0.00 1.55; B2 1.09 1.09 1.55; Al(s) 1.63 -0.54 0.14; Al(s) -1.27 -1.27 0.44; Al(s) -0.54 1.63 0.14; Al(s) 2.36 2.36 0.44"}, "run_times": ["a search for a fragment's poses with the learned potential PET-MAD (90 atoms): 186 s on 16 vCPUs (Intel Xeon).", "relaxations with a learned potential, and not DFT (90 atoms): 6 s on one shared H100.", "rev-vdW-DF2 relaxation of a slab, 3 runs (88 to 90 atoms): 45 to 163 s each on 16 vCPUs (AMD EPYC, Intel Xeon).", "rev-vdW-DF2 single point on a slab, with a search for lower electronic states, 3 runs (88 to 90 atoms): 23 to 221 s each on 16 vCPUs (AMD EPYC).", "r²SCAN+rVV10 single point on a slab, with a search for lower electronic states, 2 runs (88 to 90 atoms): 96 to 128 s each on 16 vCPUs (AMD EPYC).", "optB88-vdW single point on a slab, with a search for lower electronic states, 2 runs (88 to 90 atoms): 29 to 60 s each on 16 vCPUs (AMD EPYC, Intel Xeon).", "RPBE single point on a slab, with a search for lower electronic states, 2 runs (88 to 90 atoms): 28 to 48 s each on 16 vCPUs (AMD EPYC, Intel Xeon).", "rev-vdW-DF2 force constants of an adsorbate by finite differences in the DFT code (90 atoms): 772 s on 16 vCPUs (Intel Xeon)."]}